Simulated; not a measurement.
{"formula": "ZnPtF6", "space_group": "P-31c", "property": "lattice thermal conductivity", "of": {"temperature_K": 300}, "method": {"name": "the phonons' Boltzmann equation with three-phonon, four-phonon and isotope scattering, and wave-like tunnelling between branches, on forces from r²SCAN", "program": "The DFT code, phono3py 4.13 and FourPhonon 1.3, with our own scripts for the force constants", "known_error": "In our test of r²SCAN near 300 K on 44 crystals that are bonded in three dimensions, it lay typically 13% above single crystals' measured values and 50% above polycrystals', and one in ten was off by a factor of 2."}, "notes": ["The crystal is taken as perfectly ordered, and any mixing of its elements on one kind of site, as in a solid solution, would usually lower the conductivity, and greatly if their masses differ widely.", "The conductivity is a mean over directions, for the perfect lattice as it is at 0 K, whether or not that survives to this temperature.", "The force constants were fitted to the forces in 84 randomly displaced supercells, with Born charges found by perturbation theory with r²SCAN.", "The strongest bonds set the cubic forces' share, which says little of a loosely held atom.", "The carriers' medians are weighted by the heat that each mode carries, and that of the free path needn't be the product of the other two. These medians follow whichever modes still carry the heat, so more scattering can raise them.", "Branches are counted from the lowest at each wavevector.", "The phonons' mesh has 405 wavevectors, and a listed mode's share of the heat is that of all its equivalent wavevectors together. The modes nearest Γ also stand for the longer waves that the mesh misses, so their shares, and those of the lowest frequencies, depend on the mesh.", "Tunnelling between branches is in the conductivity, and is left out of the shares of the heat and of the medians.", "Wavevectors q are in the reciprocal axes of the conventional cell.", "The values leave out spin–orbit coupling.", "The remaining notes are on the crystal's structure and ground state.", "In our tests on compounds of Rh, Ir, Pd, Pt or Au with oxygen or a halogen, the gap in r²SCAN was typically 30 to 50% narrower than HSE06's, which may itself be too wide.", "With spin–orbit coupling a gap in r²SCAN is usually too narrow, so it needn't be nearer the real one than the gap without."], "caution": "The crystal's structure or ground state is in some doubt; see the notes after the results.", "structure": {"cell": {"a": 4.908, "c": 9.3}, "sites": [["Zn", "2c", "1/3", "2/3", 0.25], ["Pt", "2b", 0, 0, 0], ["F", "12i", 0.0086, 0.3262, 0.1223]], "relaxed_in": "r²SCAN", "starting_structure": "a calculated one from the Alexandria database"}, "values": {"conductivity_W_per_m_K": 5.3, "conductivity_by_axis_W_per_m_K": {"a": 4.6, "b": 4.6, "c": 6.7}, "isotopically_pure_conductivity_W_per_m_K": 5.3, "conductivity_in_100_nm_grains_W_per_m_K": 4.0, "conductivity_by_axis_within_one_100_nm_grain_W_per_m_K": {"a": 3.3, "b": 3.3, "c": 5.3}, "frequency_below_which_heat_is_carried_in_100_nm_grains_cm-1": {"50%": 63, "90%": 171}, "percent_of_heat_by_the_lowest_three_branches_in_100_nm_grains": 60, "lattice_thermal_diffusivity_mm2_per_s": 1.9, "isochoric_heat_capacity_MJ_per_m3_K": 2.8, "heat_carriers": {"median_free_path_nm": 24, "median_speed_km_per_s": 2.0, "median_lifetime_ps": 11, "percent_of_heat_capacity_that_carries_half_the_heat": 1.8}, "frequency_below_which_heat_is_carried_cm-1": {"50%": 51, "90%": 148}, "percent_of_heat_by_frequency_cm-1": {"0 to 25": 15, "25 to 50": 33, "50 to 75": 26, "75 to 100": 11, "100 to 125": 3, "125 to 150": 2, "150 to 175": 3, "175 to 200": 2, "200 to 225": 1, "over 225": 4}, "percent_of_heat_by_branch": {"1": 27, "2": 19, "3": 23, "4": 6, "5": 7, "6": 4, "7 to 48": 14}, "modes_that_carry_the_most_heat": [{"branch": 3, "at": "q = (1/9, 0, 0)", "equivalent_wavevectors": 6, "frequency_cm-1": 29, "speed_km_per_s": 3.2, "lifetime_ps": 38, "percent_of_heat": 4.9}, {"branch": 1, "at": "q = (1/9, 0, 0)", "equivalent_wavevectors": 6, "frequency_cm-1": 16, "speed_km_per_s": 1.9, "lifetime_ps": 94, "percent_of_heat": 4.1}, {"branch": 1, "at": "q = (1/9, 0, 1/5)", "equivalent_wavevectors": 12, "frequency_cm-1": 20, "speed_km_per_s": 1.8, "lifetime_ps": 60, "percent_of_heat": 4.0}, {"branch": 3, "at": "q = (1/9, 0, 1/5)", "equivalent_wavevectors": 12, "frequency_cm-1": 45, "speed_km_per_s": 3.9, "lifetime_ps": 12, "percent_of_heat": 3.7}, {"branch": 2, "at": "q = (1/9, 0, 1/5)", "equivalent_wavevectors": 12, "frequency_cm-1": 25, "speed_km_per_s": 2.3, "lifetime_ps": 29, "percent_of_heat": 3.2}, {"branch": 3, "at": "q = (0, 0, 1/5)", "equivalent_wavevectors": 2, "frequency_cm-1": 28, "speed_km_per_s": 3.9, "lifetime_ps": 45, "percent_of_heat": 2.5}, {"branch": 2, "at": "q = (1/9, 0, 0)", "equivalent_wavevectors": 6, "frequency_cm-1": 22, "speed_km_per_s": 2.5, "lifetime_ps": 28, "percent_of_heat": 2.1}, {"branch": 1, "at": "q = (1/9, 0, 2/5)", "equivalent_wavevectors": 12, "frequency_cm-1": 34, "speed_km_per_s": 2.4, "lifetime_ps": 21, "percent_of_heat": 2.0}], "heat_capacity_weighted_anharmonic_linewidth_percent_of_frequency": 2.6, "cubic_forces_at_classical_thermal_displacements_percent_of_harmonic": 17, "four_phonon_percent_of_heat_carrying_phonons_scattering": 8, "tunnelling_percent_of_conductivity": 8}, "ground_state": {"method": "r²SCAN", "program": "dft", "energy_above_hull_meV_per_atom": 5, "magnetic_order": "none"}, "notes_on_the_results": {"notes": ["The conductivity would be 8% higher without four-phonon scattering, and unchanged in the relaxation-time approximation.", "Our own correction for the longest sound waves, which phono3py's mesh samples poorly, gives 11% of the conductivity.", "The grains' walls are taken to scatter every phonon. The conductivity in grains includes 0.42 W/(m K) of tunnelling, which was calculated again with the walls' scattering added to the modes' widths. The values by axis within one grain include tunnelling.", "Tunnelling isn't calculated again for the mean values without four-phonon scattering and with one isotope of each element, but is held at 0.42 W/(m K).", "By the fitted force constants, the lowest optical mode at Γ is 79 cm⁻¹, moving the atoms mostly perpendicular to c, with 67% of its kinetic energy on Pt and 33% on F; and the lowest mode of the waves that double the cell, at A, is 45 cm⁻¹, moving the atoms mostly perpendicular to c, with 52% of its kinetic energy on Pt, 33% on F and 15% on Zn. A mode can be low because its atoms are heavy, so these shares needn't show which atom is held most loosely.", "A separate calculation of its harmonic spectrum, by frozen waves, found no imaginary mode at its own wavevectors.", "The remaining notes are on the crystal's structure and ground state.", "The crystal lies 5 meV per atom above another structure of this formula, a measured one (COD 1536605) in space group R-3."]}, "run_times": {"this_property": ["Drawing of randomly displaced supercells: 2 s on 4 vCPUs (AMD EPYC).", "r²SCAN single point, 72 runs: from 6 s (80 atoms, 4 k-points) to 20 s (80 atoms, 6 k-points) on 16 vCPUs (AMD EPYC), summing to 12 min.", "r²SCAN single point, 16 runs (48 atoms): from 12 s (6 k-points) to 18 s (2×2×2 k-mesh) on 4 vCPUs (AMD EPYC), summing to 4.0 min.", "r²SCAN DFPT permittivity and Born charges with their ground state (16 atoms, 75 k-points, further k-points of its own for the field's response): 15 s on 16 vCPUs (AMD EPYC).", "phono3py and FourPhonon, phonon Boltzmann transport with three-phonon scattering and randomly sampled four-phonon processes, after a fit of force constants to given forces (16 atoms, 405 three-phonon q-points): 2.8 min on 16 vCPUs (Intel Xeon).", "Together these used 4.3 vCPU-hours."]}}